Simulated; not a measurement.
{"formula": "LaAl2", "space_group": "Fd-3m", "property": "optical response and colour of a metal", "method": {"name": "r²SCAN", "program": "our DFT code", "known_error": "In our tests on 21 metals, its reflectance near 633 nm missed the measured one by 4 percentage points in the median, but by 19 to 28 in copper, TiN and AuAl₂, and in an earlier test by 38 in VN."}, "notes": ["The spectrum is that of independent particles, without local fields or spin–orbit coupling. The free electrons' damping isn't calculated, but taken as 0.1 eV. The transitions between bands are smeared by 0.1 eV, and their lifetimes, which would smooth peaks and dips, are left out.", "A reflectance is a flat surface's at normal incidence, and the colour is that of its mirror reflection in daylight. They and ε are means over polarisations. The film is free-standing and has that mean ε, and the sunlight is AM1.5G. The sphere is far smaller than the wavelength, and a value for a range is a mean over photon energy. The dip is the lowest clear local minimum from 390 to 750 nm, and its place is only rough.", "r²SCAN misplaces the f levels of La, so the transitions from or to them are unreliable.", "The lowest plasmon is taken as the first energy at which ε₁ rises through zero with an ε₂ under 2, or under 5 if that zero is sharp. The strongest peak of energy loss can lie far higher. Over 8 eV ε₁ often grazes zero, so the plasmon can be many eV wide, and another zero could have counted. Its energy hasn't been tested against measurement."], "caution": "The crystal's structure or ground state is in some doubt; see the notes after the results.", "structure": {"origin_choice": 2, "cell": {"a": 8.134}, "sites": [["La", "8a", 0.125, 0.125, 0.125], ["Al", "16d", 0.5, 0.5, 0.5]], "relaxed_in": "r²SCAN", "starting_structure": "a calculated one from the Materials Project"}, "values": {"unscreened_plasma_energy_of_free_electrons_eV": 3.74, "lowest_plasmon_eV": 12.98, "interband_onset_eV": null, "reflectance_percent": {"450 nm": 59, "550 nm": 63, "633 nm": 57, "650 nm": 58}, "permittivity_at_633_nm": {"ε1": -0.58, "ε2": 24}, "dip_in_reflectance": {"wavelength_nm": 630, "reflectance_percent": 57}, "interband_ε2": {"0.5 eV": 71, "0.75 eV": 68, "1 eV": 48, "1.25 eV": 41, "1.5 eV": 35, "2 eV": 24, "3 eV": 17, "5 eV": 7.7}, "plasmonic_quality_−ε1/ε2_at_633_nm": 0.02, "colour_CIELAB": {"L*": 82, "a*": -4, "b*": 1, "C*": 4}, "sunlight_absorbed_by_an_opaque_piece_percent": 36, "daylight_through_a_10_nm_film_percent": 16, "absorption_of_a_small_sphere_in_water_um2_per_um3": {"400 to 700 nm": 13, "700 to 1350 nm": 4.0}, "mean_interband_ε2_from_800_to_2500_nm": 52}, "ground_state": {"method": "r²SCAN", "program": "our DFT code", "energy_above_hull_meV_per_atom": 0, "magnetic_order": "none"}, "notes_on_the_results": {"notes": ["The mean ε₁ first rises through zero at 0.48 eV, but with an ε₂ of 82 that is too damped to count as a plasmon. The lowest zero that is sharp, or has little loss, is the plasmon at 12.98 eV.", "The mean ε₂ of the transitions between bands is already over 1 at 0.3 eV, the lowest energy that is looked at, so no onset is given. A clear window, in which it stays under 1 just above the plasmon, is looked for only where the plasmon lies under 5 eV.", "The absorption of a small sphere of it in water has no strong, clear peak between 0.5 and 5 eV, but rises to 66 μm² per μm³ by 5 eV. The sphere's plasmon needs ε₁ near −3.5 and a small ε₂.", "The remaining notes are on the crystal's structure and ground state.", "Only estimates put some other structures of this formula higher, so one may still be lower. They rest partly on a stored DFT result in VASP's r²SCAN, shifted by a fit to the scale of our DFT code's r²SCAN, and partly on a structure that a learned potential relaxed, and DFT didn't."]}, "run_times": {"this_property": ["Our DFT code, r²SCAN single point with independent-particle optics (6 atoms, 432 k-points, 63 empty bands): 2.3 min on 4 vCPUs (Intel Xeon)."]}}